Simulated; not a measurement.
{"material": "amorphous Ge₃₁Te₃₇Se₃₂", "nominal_atomic_percent": {"Ge": 31.0, "Se": 32.0, "Te": 37.0}, "how_its_cells_were_made": "A learned potential (a NEP) cooled 6 melts of about 100 atoms (starting temperature 1200 K) at 0.7 K/ps, under 0.3 GPa, and another, PET-MAD, annealed them. VASP, in r²SCAN+rVV10 without spin, then relaxed each glass's atoms and volume at 0 K. The melts were cooled under a load, which was chosen to bring six trial glasses near their measured densities. So fast a quench leaves more disorder than a real glass has, and the composition may really crystallise or unmix.", "cell": "Number 4 of 6. One cell's values scatter about the glass's.", "atoms_in_the_cell": {"Ge": 31, "Se": 32, "Te": 37}, "structure": {"method": "A learned potential's quench, last relaxed in r²SCAN+rVV10 by our DFT code.", "cubic_cell_side_angstrom": 14.651, "positions_angstrom": {"Ge": [[7.13, 1.31, 3.57], [0.38, 11.88, 5.14], [6.44, 9.93, 9.2], [0.6, 5.66, 0.2], [6.48, 0.89, 8.75], [11.57, 6.23, 0.57], [1.4, 12.02, 12.11], [0.13, 13.77, 0.11], [4.74, 14.36, 12.5], [7.18, 4.02, 10.53], [5.12, 8.74, 1.79], [4.38, 2.07, 1.4], [13.27, 1.3, 1.86], [1.65, 7.47, 8.36], [12.46, 0.85, 9.2], [13.92, 4.95, 9.26], [4.57, 1.6, 5.46], [12.66, 8.19, 14.17], [9.73, 9.16, 5.64], [13.61, 3.09, 12.95], [6.55, 10.81, 4.89], [7.83, 10.01, 12.01], [4.15, 4.75, 1.25], [12.03, 11.92, 6.9], [9.56, 6.94, 12.33], [11.8, 5.83, 5.63], [5.0, 3.82, 12.68], [10.8, 3.74, 9.75], [12.93, 9.21, 4.51], [1.04, 1.07, 4.69], [4.31, 8.84, 6.44]], "Se": [[9.72, 11.17, 6.88], [7.95, 2.8, 8.68], [12.52, 4.83, 11.18], [13.57, 6.91, 4.52], [2.0, 5.46, 2.11], [7.57, 7.9, 13.18], [6.49, 3.0, 5.16], [7.45, 8.61, 5.33], [13.23, 9.85, 6.79], [7.36, 3.38, 12.79], [12.87, 13.15, 5.1], [8.76, 9.82, 9.81], [10.8, 9.71, 3.63], [13.03, 13.59, 1.74], [0.36, 7.92, 14.16], [13.95, 7.25, 8.73], [10.25, 5.06, 13.59], [1.94, 9.24, 6.82], [3.8, 1.87, 13.48], [13.68, 2.23, 3.99], [5.35, 14.43, 4.1], [10.38, 7.24, 6.92], [1.12, 3.52, 9.58], [3.62, 8.84, 0.09], [0.53, 1.49, 0.44], [6.92, 2.04, 1.33], [4.31, 5.8, 13.73], [1.06, 4.42, 12.91], [4.83, 4.24, 10.35], [13.31, 4.84, 1.33], [5.63, 10.63, 11.36], [2.73, 2.77, 4.47]], "Te": [[9.97, 0.92, 6.53], [2.01, 11.91, 0.04], [7.97, 13.73, 14.49], [11.48, 8.63, 11.85], [1.87, 13.6, 3.6], [6.28, 5.67, 7.01], [4.11, 6.16, 5.33], [5.52, 11.56, 7.3], [5.35, 7.51, 8.91], [7.69, 12.08, 2.83], [11.99, 12.82, 9.33], [10.97, 2.2, 0.91], [5.9, 6.32, 2.53], [9.57, 0.4, 3.89], [3.12, 13.39, 10.7], [0.65, 0.7, 7.27], [8.01, 13.85, 7.5], [4.18, 10.19, 3.82], [2.24, 5.23, 7.19], [7.58, 9.73, 1.39], [5.32, 12.91, 14.61], [10.47, 1.31, 11.18], [12.57, 3.87, 7.24], [2.52, 8.12, 10.77], [1.34, 12.72, 7.57], [13.77, 13.35, 12.39], [14.49, 10.19, 2.65], [4.01, 1.19, 7.97], [9.75, 6.43, 2.45], [11.15, 0.19, 13.67], [9.46, 11.65, 13.25], [6.92, 14.51, 11.12], [0.42, 9.91, 10.92], [12.45, 10.44, 0.77], [10.42, 4.3, 3.97], [0.01, 1.45, 10.92], [8.88, 5.97, 9.97]]}}, "density": {"method": "The volume that VASP's r²SCAN+rVV10 gave after the learned potential's quench.", "known_error": "It was about 4% under the measured density in 32 chalcogenide glasses and films.", "g_per_cm3": 5.02}, "thermal_conductivity": {"method": "Calculated by the harmonic theory of Allen and Feldman, in r²SCAN+rVV10 without spin, by our plane-wave PAW DFT code. That relaxed the cell's atoms again at its volume, to 0.003 eV/Å, and found its force constants by perturbation theory, at 300 eV and Γ. They were interpolated to 4×4×4 wavevectors, with the long-ranged forces of the Born charges. A mode's diffusivity sums its couplings to the others by the heat flux, and we gave that sum's delta function a Gaussian's standard deviation of 0.33 meV, which is four spacings of the lower half of the modes. The modes have Bose–Einstein statistics, and the structure is frozen at every temperature. Anharmonicity, the long free paths of sound waves, any electrons' heat and a film's interfaces are left out.", "known_error": "It usually reads low, and it failed its check on changes. For about 35 chalcogenide glasses and films at room temperature, it gave a median of about 0.75 of the measured value, and 0.6 to 1.15 for eight in ten. Most bulk selenides read about 0.7, as did Ge₂Sb₂Te₅, the best-measured film, while one laboratory's films and two Te-rich glasses mostly read high. It followed the changes among bulk Ge–Ga–Se glasses, but among like tellurides it did worse than assuming none. Other temperatures are unchecked, and many such glasses soften or crystallise below 600 K.", "at_300_k_w_per_m_k": 0.139, "along_x_y_and_z_at_300_k_w_per_m_k": [0.128, 0.132, 0.157], "by_temperature_w_per_m_k": {"100 K": 0.129, "150 K": 0.135, "200 K": 0.137, "250 K": 0.138, "300 K": 0.139, "400 K": 0.139, "500 K": 0.14, "600 K": 0.14}}, "dielectric_response": {"method": "Perturbation theory in r²SCAN+rVV10 by our DFT code, on one shifted k-point, with the ions' part from the harmonic modes at Γ. One soft mode can dominate that part in a cell.", "known_error": "These weren't checked against measurements, and defect levels in a quenched cell's gap can inflate them. In 99 chalcogenide cells the electronic constant was a median 6% above that of a method in VASP, and the static one 9%. In this cell, the program warned that the k-points may be too few for this response.", "electronic_dielectric_constant": 12.2, "static_dielectric_constant": 21.2, "mean_born_charges_e": {"Ge": 2.39, "Se": -1.63, "Te": -0.59}}, "run_times": ["r²SCAN+rVV10 relaxation, perturbation theory with a field and Allen–Feldman sums in our DFT code (100 atoms): 1,502 s on 16 vCPUs (AMD EPYC)."]}